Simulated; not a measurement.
{"formula": "NiCu14Au", "space_group": "Amm2", "property": "plasma frequency and Fermi velocity", "method": {"name": "r²SCAN", "program": "The DFT code and BoltzTraP2 26.3.1", "known_error": "In our tests on 28 metals, its plasma frequencies missed the measured ones by 13% in the median and were mostly too high, most of all in the magnets Fe and FeSn, at 1.7 and 2.6 times the measured."}, "notes": ["The sums over the Fermi surface are at 300 K, without spin–orbit coupling. The plasma frequency is Drude's, unscreened. All electrons are taken to have one mean free path λ, which isn't calculated. Correlations that make electrons heavier are left out."], "caution": "Some of these results are doubtful; see the notes after them.", "values": {"plasma_frequency_eV": 6.54, "rms_fermi_velocity_1e5_m_per_s": 7.58, "resistivity_times_mean_free_path_1e-16_ohm_m2": 9.36, "lowest_plasma_frequency_eV": 5.93, "highest_plasma_frequency_eV": 7.04, "resistivity_times_mean_free_path_along_best_axis_1e-16_ohm_m2": 8.58, "resistivity_times_mean_free_path_along_worst_axis_1e-16_ohm_m2": 11.0}, "structure": {"cell": {"a": 8.342, "b": 5.126, "c": 8.832}, "sites": [["Ni", "2a", 0, 0, 0], ["Cu", "2b", 0.5, 0, 0.1649], ["Cu", "2b", 0.5, 0, 0.6655], ["Cu", "4c", 0.2493, 0, 0.8329], ["Cu", "4c", 0.2568, 0, 0.3296], ["Cu", "4d", 0, 0.2493, 0.2494], ["Cu", "4e", 0.5, 0.2486, 0.9142], ["Cu", "8f", 0.2557, 0.2448, 0.0831], ["Au", "2a", 0, 0, 0.4997]], "relaxed_in": "r²SCAN", "starting_structure": "a calculated one from the Alexandria database"}, "ground_state": {"method": "r²SCAN", "program": "dft", "energy_above_hull_meV_per_atom": 27, "magnetic_order": "none"}, "notes_on_the_results": {"notes": ["The plasma frequency is 7.04 eV along a, 6.60 along c and 5.93 along b, with a root mean square of 6.54. On their own k-mesh, these sums have 0.34 states per eV and atom at the Fermi level.", "The resistivity times λ is 8.58 × 10⁻¹⁶ Ω m² along a, 8.85 along c and 11.0 along b, with a harmonic mean of 9.36.", "These figures aren't quite converged: between the two densest k-meshes that were used, the lowest, the middle and the highest plasma frequency differ by 0.27, 0.38 and 0.01 eV, and their root mean square by 3%.", "A check of the slopes at some points suggests that the interpolation makes the plasma frequency about 4% too low."]}, "run_times": {"this_property": ["r²SCAN single point with band energies, 35 runs (16 atoms, 256 k-points): from 12 s (bands at 78 k-points) to 2.6 min (bands at 517 k-points) on 16 vCPUs, summing to 54 min.", "BoltzTraP2, band interpolation and Boltzmann transport, 4 runs (16 atoms): from 8 s (7 bands, 78 irreducible k-points) to 12 s (7 bands, 1,248 irreducible k-points) on 4 vCPUs (AMD EPYC), summing to 40 s.", "BoltzTraP2, band interpolation and Boltzmann transport, 2 runs (16 atoms, 7 bands): 38 s (3,300 irreducible k-points) and 4.7 min (8,800 irreducible k-points) on 32 vCPUs (AMD EPYC).", "Together these used 17 vCPU-hours."]}}